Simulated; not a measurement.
{"material": "amorphous Al₀.₅Ga₀.₅O₀.₉₁N₀.₃₉ on monolayer WS₂", "family": "amorphous insulators on monolayer channels", "design": {"channel": "WS2", "host": "Al", "guest": "Ga", "share": 0.5, "nitrogen": 0.3}, "what": "one cell of amorphous Al₀.₅Ga₀.₅O₀.₉₁N₀.₃₉", "formula": "Al28Ga28N22O51", "method": "Quenched from the melt with the learned potential PET-MAD, which also gave the vibrations, and relaxed with its cell in r²SCAN (our DFT code). The gap with vibrations is from one snapshot, so its difference from the gap at rest is noisy. A gap is at Γ. It passes over one filled level for every 20 anions, and up to as many empty ones that are spread over fewer than ten atoms. The optical permittivity is from r²SCAN in VASP.", "check_against_measurements": {"summary": "This method failed its check, against 20 barriers for holes by photoemission on MoS₂ and WS₂ of one or more layers. A change of insulator was 1.31 eV off (root mean square), where 0.5 was allowed and predicting no change gives 1.28. The values were 1.0 eV off, and the worst, one each of TiO₂ and ZnO, 2.5 eV. Three changes of channel on silica were 0.95 eV off, against 0.57. Six conduction edges by internal photoemission were from 0.4 eV too low to 1.4 eV too high. These figures are from before hydrogen was tethered to the anions in the melt. The channel's gap, which the barrier for electrons subtracts, is unchecked, as are the density, the permittivity and the bonds.", "properties": {}}, "caveats": ["By our own rule, a cell is partly crystallised if its cations' strongest Bragg peak is over half a perfect crystal's. Glassy ones have 0.15 to 0.4 of it, and some lie between.", "The hybrid's gaps of these glasses can miss those of real films by about 2 eV either way. Silica's is 9.9 eV against a measured 8.9 (Afanas'ev and Stesmans, 2000)."], "quench_ps": 14.4, "partly_crystallised": false, "density_g_cm3": 4.192, "optical_permittivity_zz": 3.687, "gap_ev": {"r2scan": 2.765, "hse06": 3.672, "dielectric_dependent_pbe0": 4.588, "dielectric_dependent_pbe0_with_vibrations": 4.585}, "cations": {"Al": {"anions_around": 4.357, "median_bond_angstrom": 1.83}, "Ga": {"anions_around": 4.107, "median_bond_angstrom": 1.912}}, "largest_force_left_ev_angstrom": 0.024, "structure_from_learned_potential": {"lattice_angstrom": [[11.472, 0.0, 0.0], [0.0, 11.472, 0.0], [0.0, 0.0, 11.472]], "sites_fractional": [["Al", 0.423, 0.2548, 0.4328], ["Ga", 0.3184, 0.3253, 0.2041], ["Ga", 0.8426, 0.9813, 0.8231], ["O", 0.8646, 0.0813, 0.0321], ["O", 0.2065, 0.1721, 0.702], ["Ga", 0.5387, 0.4101, 0.6567], ["Al", 0.9414, 0.676, 0.5573], ["O", 0.5951, 0.4761, 0.7971], ["Ga", 0.6807, 0.3694, 0.4568], ["Ga", 0.8568, 0.5645, 0.8815], ["O", 0.2915, 0.4128, 0.9426], ["Ga", 0.5823, 0.1342, 0.2544], ["O", 0.7984, 0.6659, 0.607], ["O", 0.5938, 0.7984, 0.7454], ["Ga", 0.0712, 0.7269, 0.0523], ["N", 0.5297, 0.3548, 0.9798], ["Al", 0.351, 0.7596, 0.4219], ["O", 0.9339, 0.6476, 0.0024], ["N", 0.7574, 0.2733, 0.8626], ["O", 0.8624, 0.8662, 0.195], ["O", 0.2977, 0.3165, 0.366], ["N", 0.1286, 0.468, 0.7636], ["Ga", 0.2643, 0.4412, 0.6873], ["Al", 0.5325, 0.7008, 0.0112], ["Ga", 0.1793, 0.2056, 0.3365], ["N", 0.9982, 0.526, 0.5342], ["O", 0.395, 0.1814, 0.5727], ["Al", 0.7305, 0.6716, 0.4573], ["O", 0.7006, 0.0449, 0.7853], ["Ga", 0.4802, 0.8975, 0.1224], ["N", 0.4717, 0.2453, 0.1847], ["N", 0.3948, 0.3625, 0.738], ["Al", 0.4215, 0.5156, 0.4811], ["N", 0.8469, 0.3081, 0.3929], ["O", 0.0786, 0.4592, 0.3286], ["O", 0.4836, 0.7337, 0.1587], ["Ga", 0.5608, 0.9622, 0.7348], ["N", 0.6035, 0.0052, 0.5813], ["O", 0.3523, 0.9905, 0.1714], ["O", 0.4323, 0.6321, 0.3767], ["O", 0.1182, 0.4836, 0.054], ["O", 0.5962, 0.1162, 0.9846], ["Al", 0.4764, 0.2077, 0.0232], ["Ga", 0.8027, 0.3149, 0.7105], ["O", 0.7167, 0.9114, 0.4188], ["O", 0.7441, 0.5166, 0.4357], ["Ga", 0.5203, 0.4031, 0.1368], ["Al", 0.225, 0.1003, 0.5512], ["Al", 0.6651, 0.4002, 0.9089], ["Ga", 0.7576, 0.5513, 0.1276], ["Al", 0.7407, 0.762, 0.7081], ["Al", 0.2621, 0.0886, 0.0895], ["Ga", 0.0395, 0.5316, 0.1874], ["O", 0.8716, 0.4714, 0.7527], ["O", 0.5521, 0.164, 0.4106], ["Ga", 0.2948, 0.549, 0.039], ["O", 0.883, 0.7059, 0.4141], ["Ga", 0.9891, 0.0343, 0.3987], ["O", 0.276, 0.4758, 0.5281], ["O", 0.4141, 0.8241, 0.5534], ["Al", 0.4927, 0.7187, 0.6488], ["O", 0.6905, 0.6883, 0.05], ["O", 0.8144, 0.8937, 0.6729], ["Al", 0.438, 0.4482, 0.8775], ["Al", 0.7614, 0.9781, 0.5519], ["N", 0.0015, 0.0234, 0.7869], ["O", 0.8779, 0.5235, 0.2301], ["N", 0.6716, 0.298, 0.6084], ["Al", 0.3116, 0.8892, 0.6947], ["Al", 0.5602, 0.8851, 0.4799], ["O", 0.8055, 0.7101, 0.8358], ["Al", 0.002, 0.4421, 0.6738], ["Al", 0.6434, 0.167, 0.8483], ["N", 0.1992, 0.2195, 0.1735], ["O", 0.3671, 0.4733, 0.1692], ["N", 0.4288, 0.6003, 0.9444], ["N", 0.0427, 0.2754, 0.912], ["Ga", 0.9397, 0.2282, 0.5098], ["Ga", 0.0696, 0.2083, 0.0647], ["N", 0.1959, 0.9464, 0.5899], ["Ga", 0.8227, 0.7757, 0.9889], ["O", 0.9473, 0.0815, 0.2512], ["Al", 0.7157, 0.0467, 0.0598], ["Al", 0.5658, 0.1605, 0.5843], ["N", 0.6179, 0.9751, 0.1758], ["Ga", 0.8573, 0.2241, 0.2473], ["Ga", 0.9618, 0.7699, 0.2899], ["O", 0.3468, 0.1455, 0.9762], ["O", 0.478, 0.5693, 0.6142], ["Al", 0.9567, 0.9884, 0.1147], ["O", 0.6095, 0.5174, 0.2015], ["Al", 0.0849, 0.9009, 0.7017], ["Al", 0.3712, 0.188, 0.7322], ["O", 0.7189, 0.1794, 0.1823], ["Al", 0.0555, 0.1863, 0.7664], ["N", 0.1099, 0.0426, 0.0591], ["Al", 0.144, 0.8335, 0.4817], ["O", 0.3673, 0.749, 0.741], ["O", 0.221, 0.6941, 0.0048], ["N", 0.9606, 0.2786, 0.6627], ["O", 0.987, 0.8637, 0.0069], ["Al", 0.5435, 0.6459, 0.2666], ["O", 0.2991, 0.0953, 0.3977], ["O", 0.6742, 0.7144, 0.3084], ["Ga", 0.324, 0.7577, 0.895], ["O", 0.2119, 0.6891, 0.4717], ["O", 0.529, 0.1809, 0.75], ["O", 0.9407, 0.292, 0.1257], ["O", 0.4625, 0.8398, 0.9699], ["N", 0.0877, 0.1573, 0.4601], ["Ga", 0.101, 0.9624, 0.9172], ["O", 0.4696, 0.8858, 0.3532], ["O", 0.403, 0.0042, 0.7428], ["N", 0.7873, 0.4607, 0.9927], ["Al", 0.3435, 0.9702, 0.3246], ["O", 0.7547, 0.915, 0.9536], ["O", 0.0362, 0.7856, 0.6065], ["Al", 0.1397, 0.4101, 0.9138], ["O", 0.0272, 0.8838, 0.3904], ["Ga", 0.88, 0.3115, 0.9722], ["O", 0.2505, 0.8604, 0.3626], ["N", 0.5115, 0.3887, 0.461], ["Ga", 0.9038, 0.4714, 0.3909], ["O", 0.8722, 0.0736, 0.5075], ["N", 0.0737, 0.6914, 0.2095], ["Ga", 0.712, 0.8699, 0.2649], ["Ga", 0.1449, 0.5401, 0.4559], ["N", 0.195, 0.868, 0.8243], ["O", 0.6097, 0.7431, 0.5294]]}, "structure_after_r2scan": {"lattice_angstrom": [[11.18, 0.108, -0.016], [0.108, 11.648, -0.151], [-0.016, -0.151, 11.658]], "sites_fractional": [["Al", 0.4325, 0.2643, 0.427], ["Ga", 0.3123, 0.3252, 0.2117], ["Ga", 0.8487, 0.0026, 0.863], ["O", 0.8608, 0.0726, 0.0216], ["O", 0.211, 0.1778, 0.6945], ["Ga", 0.5487, 0.4214, 0.6686], ["Al", 0.9485, 0.6688, 0.5558], ["O", 0.5984, 0.4779, 0.8107], ["Ga", 0.6835, 0.3739, 0.4507], ["Ga", 0.8506, 0.5653, 0.8796], ["O", 0.291, 0.4096, 0.9419], ["Ga", 0.5788, 0.1333, 0.2548], ["O", 0.8021, 0.6648, 0.6034], ["O", 0.6041, 0.7958, 0.7361], ["Ga", 0.064, 0.7282, 0.0507], ["N", 0.5272, 0.3539, 0.9856], ["Al", 0.3503, 0.7594, 0.4218], ["O", 0.9237, 0.6483, 0.0074], ["N", 0.7559, 0.2696, 0.8611], ["O", 0.8641, 0.8712, 0.1973], ["O", 0.2932, 0.312, 0.371], ["N", 0.1255, 0.4701, 0.7664], ["Ga", 0.2648, 0.4668, 0.687], ["Al", 0.5251, 0.6971, 0.016], ["Ga", 0.179, 0.1993, 0.3431], ["N", 0.004, 0.5177, 0.5347], ["O", 0.41, 0.2061, 0.5675], ["Al", 0.736, 0.6723, 0.4535], ["O", 0.7057, 0.0418, 0.791], ["Ga", 0.4734, 0.894, 0.1226], ["N", 0.471, 0.2483, 0.1872], ["N", 0.3962, 0.3829, 0.7362], ["Al", 0.4366, 0.5172, 0.4732], ["N", 0.8484, 0.3105, 0.3898], ["O", 0.0835, 0.4667, 0.3247], ["O", 0.48, 0.7349, 0.1624], ["Ga", 0.5685, 0.9566, 0.7328], ["N", 0.6049, 0.007, 0.583], ["O", 0.3463, 0.9869, 0.1826], ["O", 0.4359, 0.6342, 0.3753], ["O", 0.1145, 0.4815, 0.0541], ["O", 0.5953, 0.1192, 0.9855], ["Al", 0.4728, 0.21, 0.028], ["Ga", 0.7983, 0.3175, 0.7131], ["O", 0.7186, 0.9114, 0.4174], ["O", 0.747, 0.5196, 0.4323], ["Ga", 0.5173, 0.4036, 0.1433], ["Al", 0.2113, 0.0913, 0.5525], ["Al", 0.6645, 0.3956, 0.9161], ["Ga", 0.7613, 0.5547, 0.1222], ["Al", 0.7574, 0.7685, 0.7043], ["Al", 0.2614, 0.0859, 0.1004], ["Ga", 0.0417, 0.5384, 0.1876], ["O", 0.8662, 0.4708, 0.7515], ["O", 0.5551, 0.1604, 0.4091], ["Ga", 0.2874, 0.5462, 0.0408], ["O", 0.8942, 0.6966, 0.4124], ["Ga", 0.9808, 0.0355, 0.3949], ["O", 0.2884, 0.4875, 0.53], ["O", 0.4091, 0.8182, 0.5568], ["Al", 0.5017, 0.7164, 0.643], ["O", 0.6859, 0.6851, 0.0436], ["O", 0.8255, 0.8932, 0.6602], ["Al", 0.4368, 0.4494, 0.8842], ["Al", 0.7663, 0.9767, 0.5507], ["N", 0.0045, 0.0268, 0.7954], ["O", 0.8791, 0.5198, 0.2266], ["N", 0.6665, 0.3076, 0.6052], ["Al", 0.3144, 0.8772, 0.6935], ["Al", 0.5633, 0.8861, 0.4812], ["O", 0.8159, 0.7127, 0.8315], ["Al", 0.0001, 0.4402, 0.6727], ["Al", 0.6382, 0.1638, 0.849], ["N", 0.1942, 0.2163, 0.1826], ["O", 0.3575, 0.4698, 0.1707], ["N", 0.4227, 0.5973, 0.9497], ["N", 0.0463, 0.2743, 0.9121], ["Ga", 0.9344, 0.23, 0.5104], ["Ga", 0.0727, 0.2073, 0.0632], ["N", 0.189, 0.9436, 0.5962], ["Ga", 0.814, 0.7752, 0.9842], ["O", 0.9494, 0.0811, 0.2472], ["Al", 0.7073, 0.0432, 0.0648], ["Al", 0.5681, 0.1618, 0.5822], ["N", 0.6099, 0.9744, 0.1779], ["Ga", 0.858, 0.2241, 0.2463], ["Ga", 0.963, 0.7728, 0.2919], ["O", 0.3429, 0.1418, 0.9911], ["O", 0.5049, 0.5654, 0.6039], ["Al", 0.9578, 0.9862, 0.1136], ["O", 0.6094, 0.5228, 0.1933], ["Al", 0.0775, 0.8968, 0.7046], ["Al", 0.3701, 0.2242, 0.7146], ["O", 0.7207, 0.1677, 0.1836], ["Al", 0.0562, 0.186, 0.7672], ["N", 0.1095, 0.0418, 0.0584], ["Al", 0.1381, 0.8331, 0.4861], ["O", 0.3702, 0.7316, 0.7371], ["O", 0.2108, 0.687, 0.9952], ["N", 0.9593, 0.2778, 0.6635], ["O", 0.9852, 0.8648, 0.0031], ["Al", 0.5467, 0.6491, 0.2657], ["O", 0.2959, 0.0889, 0.4107], ["O", 0.682, 0.7158, 0.303], ["Ga", 0.32, 0.7472, 0.8893], ["O", 0.2072, 0.6895, 0.4641], ["O", 0.522, 0.1839, 0.7515], ["O", 0.9341, 0.283, 0.1198], ["O", 0.454, 0.8323, 0.9742], ["N", 0.0811, 0.1538, 0.4607], ["Ga", 0.1099, 0.9595, 0.9179], ["O", 0.4686, 0.8816, 0.3599], ["O", 0.4103, 0.9817, 0.7465], ["N", 0.7911, 0.4606, 0.99], ["Al", 0.3408, 0.9668, 0.3328], ["O", 0.7414, 0.9128, 0.9627], ["O", 0.0407, 0.7776, 0.6086], ["Al", 0.138, 0.4098, 0.9127], ["O", 0.0169, 0.8855, 0.3986], ["Ga", 0.8819, 0.3149, 0.969], ["O", 0.2452, 0.8614, 0.3693], ["N", 0.5192, 0.3941, 0.4221], ["Ga", 0.9078, 0.4716, 0.3864], ["O", 0.8612, 0.082, 0.5007], ["N", 0.0745, 0.6955, 0.2049], ["Ga", 0.7089, 0.8719, 0.2653], ["Ga", 0.1508, 0.5397, 0.4539], ["N", 0.1946, 0.8588, 0.8211], ["O", 0.6104, 0.7446, 0.5196]]}, "run_times": ["r²SCAN and HSE06 on the channel in our DFT code, 2 runs (3 to 12 atoms): 22 to 28 s each on 16 vCPUs (AMD EPYC, Intel Xeon).", "melt, quench and vibrations of the glass with PET-MAD, 6 runs (129 atoms): 1,003 to 2,839 s each on 4 vCPUs (AMD EPYC, Intel Xeon).", "r²SCAN relaxation of the glass in our DFT code, 6 runs (129 atoms): 113 to 293 s each on 16 vCPUs (AMD EPYC, Intel Xeon).", "levels of the glass in our DFT code, once with HSE06 and twice with dielectric-dependent PBE0, 6 runs (129 atoms): 234 to 451 s each on 16 vCPUs (AMD EPYC).", "melt and quench of the film with PET-MAD, 16 runs (154 atoms): 1,710 to 3,673 s each on 4 vCPUs (AMD EPYC, Intel Xeon).", "relaxation of the sheet on the film with PET-MAD and D3, 16 runs (190 atoms): 431 to 1,202 s each on 4 vCPUs (AMD EPYC, Intel Xeon).", "r²SCAN+rVV10 relaxation of the stack in our DFT code, 16 runs (190 atoms): 59 to 179 s each on 16 vCPUs (AMD EPYC, Intel Xeon)."]}